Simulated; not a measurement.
{"series": "A molecule breaks one of a surface atom's bonds (the etchant: HF; the surface: Ge(111), with one H on each top Ge atom; the site: 1; the bond: to *Ge (a back bond); the atom's end groups: H₂(OH); the atom's bonds to the solid: 1; the added atom: Ge)", "what_changes": "the proton's relay", "about": "These values are gathered from the members' own records, and the series may have further members that aren't given here. A pair of members is compared in the methods that have both. The methods disagree on it if two put it in opposite orders, each by more than any stated margin, and it's otherwise too close to tell if one is within that margin. Signs are counted likewise. A percentage is null where the mean size is within the margin. Agreement between methods doesn't show that they're right.", "quantities": [{"quantity": "the barrier from the lowest earlier minimum on the surface to the saddle, in eV", "methods_and_checks": ["Plane-wave PAW DFT on slabs in VASP 6.6.1, with no zero-point terms. A learned potential proposed the structures, r²SCAN+rVV10 converged them, and any other method is a single point on those. Where 17 saddles from the same search were set against experiments, mostly for small molecules on silicon and metals, r²SCAN+rVV10's energy from the gas was off by 0.38 eV on average (70% of their mean size), and too low in 16. Against seven measured activation energies of eliminations from silanes, halodisilanes and germanes in the gas, r²SCAN+rVV10 with zero-point terms was off by 0.18 eV on average (8%), and missed our mark on the changes between like reactions (0.28 eV off, or about 100% of their mean size). On those molecules ωB97M-V (7%) and CCSD(T) (5%) met our marks. The highest step of one atom's removal didn't predict the measured activation energies of eight whole etches of Si and SiO₂, and missed our mark. Three of those, all by halogens or their atoms, had a stage for which no path to a stable product was found, and the other five were off by 0.8 eV on average (about 80%). These checks, and any counts of repeated searches, are from calculations in our DFT code, another code. The quickest 26 of 28 steps that were searched afresh in both codes had the same sort of outcome, though in one a search found only a part of the path. Their r²SCAN+rVV10 barriers and other energies differed by a mean 0.018 eV (under 2%), and by at most 0.05 eV but for two reaction energies (0.13 and 0.28 eV), whose searches probably found different products. The other 2 weren't compared. RPBE has no dispersion term, so can put a state that dispersion binds, as it does a large adsorbed molecule, far too high. The methods' agreement is therefore also counted without it. A value “on a cluster” is a hybrid's on the slab, corrected to the named method on a cluster that is cut from it, and so isn't independent of that hybrid's."], "members": [{"member": "H₂O", "r²SCAN+rVV10": 1.6, "HSE06-D3(BJ)": 1.7, "rev-vdW-DF2": 1.47, "RPBE": 1.56, "ωB97M-V on a cluster": 1.69}, {"member": "none", "r²SCAN+rVV10": 1.94, "CCSD(T) on a cluster": 2.33, "HSE06-D3(BJ)": 2.15, "rev-vdW-DF2": 1.86, "RPBE": 1.98, "ωB97M-V on a cluster": 2.19}], "agreement": {"margin": 0.03, "all methods but RPBE and ωB97M-V on a cluster and CCSD(T) on a cluster": {"on_each_member's_sign": {"agree": 2, "disagree": 0}, "on_each_pair's_order": {"agree": 1, "disagree": 0}}, "all methods": {"on_each_member's_sign": {"agree": 2, "disagree": 0}, "on_each_pair's_order": {"agree": 1, "disagree": 0}}, "HSE06-D3(BJ) against r²SCAN+rVV10": {"on_each_member's_sign": {"agree": 2, "disagree": 0}, "on_each_pair's_order": {"agree": 1, "disagree": 0}, "mean_difference": 0.155, "mean_absolute_difference_as_percent_of_the_mean_size": 8.8, "mean_absolute_difference_in_changes_between_members_as_percent_of_their_mean_size": 32.4}, "rev-vdW-DF2 against r²SCAN+rVV10": {"on_each_member's_sign": {"agree": 2, "disagree": 0}, "on_each_pair's_order": {"agree": 1, "disagree": 0}, "mean_difference": -0.105, "mean_absolute_difference_as_percent_of_the_mean_size": 5.9, "mean_absolute_difference_in_changes_between_members_as_percent_of_their_mean_size": 14.7}, "RPBE against r²SCAN+rVV10": {"on_each_member's_sign": {"agree": 2, "disagree": 0}, "on_each_pair's_order": {"agree": 1, "disagree": 0}, "mean_difference": 0.0, "mean_absolute_difference_as_percent_of_the_mean_size": 2.3, "mean_absolute_difference_in_changes_between_members_as_percent_of_their_mean_size": 23.5}, "ωB97M-V on a cluster against r²SCAN+rVV10": {"on_each_member's_sign": {"agree": 2, "disagree": 0}, "on_each_pair's_order": {"agree": 1, "disagree": 0}, "mean_difference": 0.17, "mean_absolute_difference_as_percent_of_the_mean_size": 9.6, "mean_absolute_difference_in_changes_between_members_as_percent_of_their_mean_size": 47.1}}}, {"quantity": "the largest rise on the whole way from the reactants to the products, any desorption included, in eV", "methods_and_checks": ["Plane-wave PAW DFT on slabs in VASP 6.6.1, with no zero-point terms. A learned potential proposed the structures, r²SCAN+rVV10 converged them, and any other method is a single point on those. Where 17 saddles from the same search were set against experiments, mostly for small molecules on silicon and metals, r²SCAN+rVV10's energy from the gas was off by 0.38 eV on average (70% of their mean size), and too low in 16. Against seven measured activation energies of eliminations from silanes, halodisilanes and germanes in the gas, r²SCAN+rVV10 with zero-point terms was off by 0.18 eV on average (8%), and missed our mark on the changes between like reactions (0.28 eV off, or about 100% of their mean size). On those molecules ωB97M-V (7%) and CCSD(T) (5%) met our marks. The highest step of one atom's removal didn't predict the measured activation energies of eight whole etches of Si and SiO₂, and missed our mark. Three of those, all by halogens or their atoms, had a stage for which no path to a stable product was found, and the other five were off by 0.8 eV on average (about 80%). These checks, and any counts of repeated searches, are from calculations in our DFT code, another code. The quickest 26 of 28 steps that were searched afresh in both codes had the same sort of outcome, though in one a search found only a part of the path. Their r²SCAN+rVV10 barriers and other energies differed by a mean 0.018 eV (under 2%), and by at most 0.05 eV but for two reaction energies (0.13 and 0.28 eV), whose searches probably found different products. The other 2 weren't compared. RPBE has no dispersion term, so can put a state that dispersion binds, as it does a large adsorbed molecule, far too high. The methods' agreement is therefore also counted without it. A value “on a cluster” is a hybrid's on the slab, corrected to the named method on a cluster that is cut from it, and so isn't independent of that hybrid's."], "members": [{"member": "H₂O", "r²SCAN+rVV10": 1.6, "HSE06-D3(BJ)": 1.7, "rev-vdW-DF2": 1.47, "RPBE": 1.56, "ωB97M-V on a cluster": 1.69}, {"member": "none", "r²SCAN+rVV10": 1.94, "CCSD(T) on a cluster": 2.33, "HSE06-D3(BJ)": 2.15, "rev-vdW-DF2": 1.86, "RPBE": 1.98, "ωB97M-V on a cluster": 2.19}], "agreement": {"margin": 0.03, "all methods but RPBE and ωB97M-V on a cluster and CCSD(T) on a cluster": {"on_each_member's_sign": {"agree": 2, "disagree": 0}, "on_each_pair's_order": {"agree": 1, "disagree": 0}}, "all methods": {"on_each_member's_sign": {"agree": 2, "disagree": 0}, "on_each_pair's_order": {"agree": 1, "disagree": 0}}, "HSE06-D3(BJ) against r²SCAN+rVV10": {"on_each_member's_sign": {"agree": 2, "disagree": 0}, "on_each_pair's_order": {"agree": 1, "disagree": 0}, "mean_difference": 0.155, "mean_absolute_difference_as_percent_of_the_mean_size": 8.8, "mean_absolute_difference_in_changes_between_members_as_percent_of_their_mean_size": 32.4}, "rev-vdW-DF2 against r²SCAN+rVV10": {"on_each_member's_sign": {"agree": 2, "disagree": 0}, "on_each_pair's_order": {"agree": 1, "disagree": 0}, "mean_difference": -0.105, "mean_absolute_difference_as_percent_of_the_mean_size": 5.9, "mean_absolute_difference_in_changes_between_members_as_percent_of_their_mean_size": 14.7}, "RPBE against r²SCAN+rVV10": {"on_each_member's_sign": {"agree": 2, "disagree": 0}, "on_each_pair's_order": {"agree": 1, "disagree": 0}, "mean_difference": 0.0, "mean_absolute_difference_as_percent_of_the_mean_size": 2.3, "mean_absolute_difference_in_changes_between_members_as_percent_of_their_mean_size": 23.5}, "ωB97M-V on a cluster against r²SCAN+rVV10": {"on_each_member's_sign": {"agree": 2, "disagree": 0}, "on_each_pair's_order": {"agree": 1, "disagree": 0}, "mean_difference": 0.17, "mean_absolute_difference_as_percent_of_the_mean_size": 9.6, "mean_absolute_difference_in_changes_between_members_as_percent_of_their_mean_size": 47.1}}}, {"quantity": "the saddle's energy from the gas, in eV", "methods_and_checks": ["Plane-wave PAW DFT on slabs in VASP 6.6.1, with no zero-point terms. A learned potential proposed the structures, r²SCAN+rVV10 converged them, and any other method is a single point on those. Where 17 saddles from the same search were set against experiments, mostly for small molecules on silicon and metals, r²SCAN+rVV10's energy from the gas was off by 0.38 eV on average (70% of their mean size), and too low in 16. Against seven measured activation energies of eliminations from silanes, halodisilanes and germanes in the gas, r²SCAN+rVV10 with zero-point terms was off by 0.18 eV on average (8%), and missed our mark on the changes between like reactions (0.28 eV off, or about 100% of their mean size). On those molecules ωB97M-V (7%) and CCSD(T) (5%) met our marks. The highest step of one atom's removal didn't predict the measured activation energies of eight whole etches of Si and SiO₂, and missed our mark. Three of those, all by halogens or their atoms, had a stage for which no path to a stable product was found, and the other five were off by 0.8 eV on average (about 80%). These checks, and any counts of repeated searches, are from calculations in our DFT code, another code. The quickest 26 of 28 steps that were searched afresh in both codes had the same sort of outcome, though in one a search found only a part of the path. Their r²SCAN+rVV10 barriers and other energies differed by a mean 0.018 eV (under 2%), and by at most 0.05 eV but for two reaction energies (0.13 and 0.28 eV), whose searches probably found different products. The other 2 weren't compared. RPBE has no dispersion term, so can put a state that dispersion binds, as it does a large adsorbed molecule, far too high. The methods' agreement is therefore also counted without it. A value “on a cluster” is a hybrid's on the slab, corrected to the named method on a cluster that is cut from it, and so isn't independent of that hybrid's."], "members": [{"member": "H₂O", "r²SCAN+rVV10": 0.52, "HSE06-D3(BJ)": 0.7, "rev-vdW-DF2": 0.46, "RPBE": 1.07, "ωB97M-V on a cluster": 0.76}, {"member": "none", "r²SCAN+rVV10": 1.39, "CCSD(T) on a cluster": 1.88, "HSE06-D3(BJ)": 1.64, "rev-vdW-DF2": 1.34, "RPBE": 1.69, "ωB97M-V on a cluster": 1.7}], "agreement": {"margin": 0.03, "all methods but RPBE and ωB97M-V on a cluster and CCSD(T) on a cluster": {"on_each_member's_sign": {"agree": 2, "disagree": 0}, "on_each_pair's_order": {"agree": 1, "disagree": 0}}, "all methods": {"on_each_member's_sign": {"agree": 2, "disagree": 0}, "on_each_pair's_order": {"agree": 1, "disagree": 0}}, "HSE06-D3(BJ) against r²SCAN+rVV10": {"on_each_member's_sign": {"agree": 2, "disagree": 0}, "on_each_pair's_order": {"agree": 1, "disagree": 0}, "mean_difference": 0.215, "mean_absolute_difference_as_percent_of_the_mean_size": 22.5, "mean_absolute_difference_in_changes_between_members_as_percent_of_their_mean_size": 8.0}, "rev-vdW-DF2 against r²SCAN+rVV10": {"on_each_member's_sign": {"agree": 2, "disagree": 0}, "on_each_pair's_order": {"agree": 1, "disagree": 0}, "mean_difference": -0.055, "mean_absolute_difference_as_percent_of_the_mean_size": 5.8, "mean_absolute_difference_in_changes_between_members_as_percent_of_their_mean_size": 1.1}, "RPBE against r²SCAN+rVV10": {"on_each_member's_sign": {"agree": 2, "disagree": 0}, "on_each_pair's_order": {"agree": 1, "disagree": 0}, "mean_difference": 0.425, "mean_absolute_difference_as_percent_of_the_mean_size": 44.5, "mean_absolute_difference_in_changes_between_members_as_percent_of_their_mean_size": 28.7}, "ωB97M-V on a cluster against r²SCAN+rVV10": {"on_each_member's_sign": {"agree": 2, "disagree": 0}, "on_each_pair's_order": {"agree": 1, "disagree": 0}, "mean_difference": 0.275, "mean_absolute_difference_as_percent_of_the_mean_size": 28.8, "mean_absolute_difference_in_changes_between_members_as_percent_of_their_mean_size": 8.0}}}, {"quantity": "the adsorption energy, in eV", "methods_and_checks": ["Plane-wave PAW DFT on slabs in VASP 6.6.1, with no zero-point terms. A learned potential proposed the structures, r²SCAN+rVV10 converged them, and any other method is a single point on those. Where 17 saddles from the same search were set against experiments, mostly for small molecules on silicon and metals, r²SCAN+rVV10's energy from the gas was off by 0.38 eV on average (70% of their mean size), and too low in 16. Against seven measured activation energies of eliminations from silanes, halodisilanes and germanes in the gas, r²SCAN+rVV10 with zero-point terms was off by 0.18 eV on average (8%), and missed our mark on the changes between like reactions (0.28 eV off, or about 100% of their mean size). On those molecules ωB97M-V (7%) and CCSD(T) (5%) met our marks. The highest step of one atom's removal didn't predict the measured activation energies of eight whole etches of Si and SiO₂, and missed our mark. Three of those, all by halogens or their atoms, had a stage for which no path to a stable product was found, and the other five were off by 0.8 eV on average (about 80%). These checks, and any counts of repeated searches, are from calculations in our DFT code, another code. The quickest 26 of 28 steps that were searched afresh in both codes had the same sort of outcome, though in one a search found only a part of the path. Their r²SCAN+rVV10 barriers and other energies differed by a mean 0.018 eV (under 2%), and by at most 0.05 eV but for two reaction energies (0.13 and 0.28 eV), whose searches probably found different products. The other 2 weren't compared. RPBE has no dispersion term, so can put a state that dispersion binds, as it does a large adsorbed molecule, far too high. The methods' agreement is therefore also counted without it. A value “on a cluster” is a hybrid's on the slab, corrected to the named method on a cluster that is cut from it, and so isn't independent of that hybrid's."], "members": [{"member": "H₂O", "r²SCAN+rVV10": -1.08, "HSE06-D3(BJ)": -1.0, "rev-vdW-DF2": -1.01, "RPBE": -0.49, "ωB97M-V on a cluster": -0.93}, {"member": "none", "r²SCAN+rVV10": -0.55, "CCSD(T) on a cluster": -0.45, "HSE06-D3(BJ)": -0.51, "rev-vdW-DF2": -0.52, "RPBE": -0.29, "ωB97M-V on a cluster": -0.49}], "agreement": {"margin": 0.03, "all methods but RPBE and ωB97M-V on a cluster and CCSD(T) on a cluster": {"on_each_member's_sign": {"agree": 2, "disagree": 0}, "on_each_pair's_order": {"agree": 1, "disagree": 0}}, "all methods": {"on_each_member's_sign": {"agree": 2, "disagree": 0}, "on_each_pair's_order": {"agree": 1, "disagree": 0}}, "HSE06-D3(BJ) against r²SCAN+rVV10": {"on_each_member's_sign": {"agree": 2, "disagree": 0}, "on_each_pair's_order": {"agree": 1, "disagree": 0}, "mean_difference": 0.06, "mean_absolute_difference_as_percent_of_the_mean_size": 7.4, "mean_absolute_difference_in_changes_between_members_as_percent_of_their_mean_size": 7.5}, "rev-vdW-DF2 against r²SCAN+rVV10": {"on_each_member's_sign": {"agree": 2, "disagree": 0}, "on_each_pair's_order": {"agree": 1, "disagree": 0}, "mean_difference": 0.05, "mean_absolute_difference_as_percent_of_the_mean_size": 6.1, "mean_absolute_difference_in_changes_between_members_as_percent_of_their_mean_size": 7.5}, "RPBE against r²SCAN+rVV10": {"on_each_member's_sign": {"agree": 2, "disagree": 0}, "on_each_pair's_order": {"agree": 1, "disagree": 0}, "mean_difference": 0.425, "mean_absolute_difference_as_percent_of_the_mean_size": 52.1, "mean_absolute_difference_in_changes_between_members_as_percent_of_their_mean_size": 62.3}, "ωB97M-V on a cluster against r²SCAN+rVV10": {"on_each_member's_sign": {"agree": 2, "disagree": 0}, "on_each_pair's_order": {"agree": 1, "disagree": 0}, "mean_difference": 0.105, "mean_absolute_difference_as_percent_of_the_mean_size": 12.9, "mean_absolute_difference_in_changes_between_members_as_percent_of_their_mean_size": 17.0}}}, {"quantity": "the reaction energy, in eV", "methods_and_checks": ["Plane-wave PAW DFT on slabs in VASP 6.6.1, with no zero-point terms. A learned potential proposed the structures, r²SCAN+rVV10 converged them, and any other method is a single point on those. Where 17 saddles from the same search were set against experiments, mostly for small molecules on silicon and metals, r²SCAN+rVV10's energy from the gas was off by 0.38 eV on average (70% of their mean size), and too low in 16. Against seven measured activation energies of eliminations from silanes, halodisilanes and germanes in the gas, r²SCAN+rVV10 with zero-point terms was off by 0.18 eV on average (8%), and missed our mark on the changes between like reactions (0.28 eV off, or about 100% of their mean size). On those molecules ωB97M-V (7%) and CCSD(T) (5%) met our marks. The highest step of one atom's removal didn't predict the measured activation energies of eight whole etches of Si and SiO₂, and missed our mark. Three of those, all by halogens or their atoms, had a stage for which no path to a stable product was found, and the other five were off by 0.8 eV on average (about 80%). These checks, and any counts of repeated searches, are from calculations in our DFT code, another code. The quickest 26 of 28 steps that were searched afresh in both codes had the same sort of outcome, though in one a search found only a part of the path. Their r²SCAN+rVV10 barriers and other energies differed by a mean 0.018 eV (under 2%), and by at most 0.05 eV but for two reaction energies (0.13 and 0.28 eV), whose searches probably found different products. The other 2 weren't compared. RPBE has no dispersion term, so can put a state that dispersion binds, as it does a large adsorbed molecule, far too high. The methods' agreement is therefore also counted without it. A value “on a cluster” is a hybrid's on the slab, corrected to the named method on a cluster that is cut from it, and so isn't independent of that hybrid's. A relay comes back unchanged, so it can't change this energy. Any differences here only show which forms of the surface and the product each case's search found."], "members": [{"member": "H₂O", "r²SCAN+rVV10": -0.08, "HSE06-D3(BJ)": 0.13, "rev-vdW-DF2": -0.03, "RPBE": -0.33, "ωB97M-V on a cluster": -0.05}, {"member": "none", "r²SCAN+rVV10": -0.08, "CCSD(T) on a cluster": 0.02, "HSE06-D3(BJ)": 0.13, "rev-vdW-DF2": -0.04, "RPBE": -0.34, "ωB97M-V on a cluster": -0.05}], "agreement": {"margin": 0.03, "all methods but RPBE and ωB97M-V on a cluster and CCSD(T) on a cluster": {"on_each_member's_sign": {"agree": 0, "disagree": 2}, "on_each_pair's_order": {"agree": 0, "disagree": 0, "too_close_to_tell": 1}}, "all methods": {"on_each_member's_sign": {"agree": 0, "disagree": 2}, "on_each_pair's_order": {"agree": 0, "disagree": 0, "too_close_to_tell": 1}}, "HSE06-D3(BJ) against r²SCAN+rVV10": {"on_each_member's_sign": {"agree": 0, "disagree": 2}, "on_each_pair's_order": {"agree": 0, "disagree": 0, "too_close_to_tell": 1}, "mean_difference": 0.21, "mean_absolute_difference_as_percent_of_the_mean_size": 262.5, "mean_absolute_difference_in_changes_between_members_as_percent_of_their_mean_size": null}, "rev-vdW-DF2 against r²SCAN+rVV10": {"on_each_member's_sign": {"agree": 1, "disagree": 0, "too_close_to_tell": 1}, "on_each_pair's_order": {"agree": 0, "disagree": 0, "too_close_to_tell": 1}, "mean_difference": 0.045, "mean_absolute_difference_as_percent_of_the_mean_size": 56.2, "mean_absolute_difference_in_changes_between_members_as_percent_of_their_mean_size": null}, "RPBE against r²SCAN+rVV10": {"on_each_member's_sign": {"agree": 2, "disagree": 0}, "on_each_pair's_order": {"agree": 0, "disagree": 0, "too_close_to_tell": 1}, "mean_difference": -0.255, "mean_absolute_difference_as_percent_of_the_mean_size": 318.8, "mean_absolute_difference_in_changes_between_members_as_percent_of_their_mean_size": null}, "ωB97M-V on a cluster against r²SCAN+rVV10": {"on_each_member's_sign": {"agree": 2, "disagree": 0}, "on_each_pair's_order": {"agree": 0, "disagree": 0, "too_close_to_tell": 1}, "mean_difference": 0.03, "mean_absolute_difference_as_percent_of_the_mean_size": 37.5, "mean_absolute_difference_in_changes_between_members_as_percent_of_their_mean_size": null}}}]}